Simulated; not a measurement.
{"fragment": "Cl", "formula": "Cl", "covered_by": "O*, 12 in the cell, or 10.8 a nm²", "face": "CoSi₂(111)", "about": "Part of a network of reactions for the thermal atomic layer deposition of CoSi2 on itself. The slab was cut from the crystal at rev-vdW-DF2's lattice (a = 5.349 Å), and is 10.7 Å thick, with its lowest 50% of atoms held and Si outermost. In rev-vdW-DF2 it had the lowest surface energy of 18 endings of 9 low-index faces that aren't polar, each in its smallest cell, at chemical potentials midway between those of the film's equilibria with its two neighbouring solids. In rev-vdW-DF2's tests of this slab with Cl, CO and an adatom, a finer k-mesh than the energies' moved an energy of adsorption by up to 0.02 eV (1.6%), a wider cell (where the site was the same) by 0.01 eV (1.2%), and more held layers by 0.09 eV (7.5%), where the percentages are of those energies' mean size.", "method": "Plane-wave PAW DFT in our DFT code. rev-vdW-DF2 made the structures and vibrations, from starts that learned potentials proposed, and r²SCAN+rVV10, optB88-vdW and RPBE are single points on those structures. optB88-vdW is close kin to rev-vdW-DF2, so their agreement shows little. RPBE has no dispersion, so it binds large fragments too weakly, to the slab and to each other. A star marks what is adsorbed. Energies are electronic, with no zero-point energy unless they say so. PET-MAD ran with D3 dispersion. The slab is Co36Si72, with its lowest 54 atoms held, in a cell of 1.12 nm² by 27.5 Å, with a dipole correction. Its k-mesh is 2×2 shifted for structures and 3×3 shifted for energies, which are extrapolated from a Gaussian smearing of 0.2 eV. Each energy had a search for lower electronic states. rev-vdW-DF2's also tested for a magnet, and the other methods have spin only where it found one. In a bond or a structure the slab's atoms are marked (s) and the layer's (l), and z is from the slab's highest atom under the layer alone. Atoms count as bonded within 1.22 times the sum of their covalent radii plus 0.1 Å, and hollows of different stacking aren't told apart. Wavenumbers are with the slab held still, so by the reduced mass the stretch of a bond to one of its atoms is too low, by up to about half where that atom is much the lighter. The layer is held still too, so the stretch of a heavy atom's bond to one of its light atoms can be several times too low. The layer's copies are spectators, and whatever the equation names is added to them. Every structure has that same count, which stay whole on the slab but are arranged anew, and its energy is taken against the layer alone, as its own search arranged it, which needn't be the lowest way. What is added can squeeze the spectators into the rest of a small cell, which can cost more than on a wide face at this coverage. Only a metal atom that is added, bare or in a complex, may bond to spectators, and not if one of its ligands is their like. Any other bond to one counts as another species, and so as another step. Whether such a layer would form, or last at a process's temperature, isn't tested here.", "the_layer_alone_in_rev-vdW-DF2": {"copies_by_their_bonds": {"O to 1 Co and 1 Si": 4, "O to 2 Si": 4, "O to 2 Co and 1 Si": 2, "O to 1 Co and 2 Si": 2}, "copies_under_a_slab_atom": 1, "it_rebuilds_the_face": "It moves atoms of the slab by up to about 1.7 Å."}, "known_errors": ["Against 9 binding energies of H, O and small molecules on Ru, Rh and Ir, derived from measurements, the mean absolute error was 0.33 eV (29% of the mean size) in rev-vdW-DF2, 0.49 (43%) in r²SCAN+rVV10, 0.33 (29%) in optB88-vdW and 0.29 (25%) in RPBE. In rev-vdW-DF2, all of them were too strong. RPBE's error is mostly that of NH₃ and two alkanes, which it binds too weakly or not at all. In rev-vdW-DF2, 7 differences between them of over 0.2 eV (0.61 on average) were 25% off, and 100% had the right sign. So rev-vdW-DF2 missed our pass mark (0.2 eV and 25%, with differences under 50% off and 85% right in sign). Trends between faces are barely tested. No measured case had a halogen, a precursor or a large ligand, or was on Mo or a compound.", "That check is of clean faces. Among spectators only two values were checked, water's binding among O on Ru and CO's barrier to burning among O on Rh (with 0.44 of a layer, against the measured 0.5), and the mean absolute error was 0.18 eV (20% of the mean size) in rev-vdW-DF2, 0.33 (37%) in r²SCAN+rVV10, 0.18 (21%) in optB88-vdW and 0.27 (30%) in RPBE. These are too few for a pass.", "A lower arrangement may exist. A fragment that is no step's reactant has seldom had such a start.", "Of 161 random states and tops on covered faces, a search twice as long from another seed found one lower by over 0.1 eV for 29 (18%), by 1.12 eV at most, and only a higher one for 25. It found one for 1 of the 2 that had none.", "In 14 random cases with no spin in the narrower cells, VASP's r²SCAN+rVV10 gave the saddles' heights over their two ends within 0.008 eV of this program's on average (1.0% of their mean size), and 0.04 eV at worst."], "search": "The learned potential PET-MAD relaxed 56 starts, and then 32 changes to the lowest. Some were set aside, as one of the slab's atoms left its site (9 starts). Another learned potential relaxed the lowest again. DFT relaxed 2 of the proposed structures.", "reaction": "Cl(g) → Cl*", "its_energy_eV": {"covered": {"r²SCAN+rVV10": -3.89, "optB88-vdW": -3.86, "RPBE": -3.32, "signs": "agree"}, "clean": {"rev-vdW-DF2": -3.22, "r²SCAN+rVV10": -3.37, "optB88-vdW": -3.16, "RPBE": -2.75}}, "rise_from_the_clean_face_eV": {"r²SCAN+rVV10": -0.52, "optB88-vdW": -0.7, "RPBE": -0.57, "signs": "agree"}, "in_rev-vdW-DF2": {"bonded": "Cl to 1 Si", "bonded_on_the_clean_face": "Cl to 1 Co and 1 Si", "bonds_to_the_slab_Å": {"Cl1–Si(s)": [2.08]}, "bader_charge_e": -0.73, "work_function_eV": {"the_layer_alone": 5.84, "with_it": 6.07}, "to_the_nearest_spectators_Å": ["Cl1–O(l) 3.00", "Cl1–O(l) 3.00", "Cl1–O(l) 3.58"], "structure_Å": "Cl1 0.00 0.00 1.48; Si(s) 0.88 -1.21 0.04; O(l) -0.34 -2.38 -0.32; O(l) 1.87 -2.27 0.90; O(l) -2.91 -1.79 0.41"}, "notes_on_the_results": {"doubts": ["Cl*, with the layer, moves an atom of the slab by about 2.28 Å, so it doesn't simply lie on the face as that was cut."]}, "run_times": ["a search for a fragment's layers with the learned potential PET-MAD (126 atoms): 4,763 s on 16 vCPUs (AMD EPYC).", "anneals by molecular dynamics, and relaxations with a learned potential, and not DFT (120 atoms): 95 s on one shared H100.", "relaxations with a learned potential, and not DFT, 2 runs (120 to 121 atoms): 2 to 3 s each on one shared H100.", "rev-vdW-DF2 relaxation of a slab in our DFT code, 7 runs (120 to 121 atoms): 89 to 260 s each on 16 vCPUs (AMD EPYC, Intel Xeon).", "rev-vdW-DF2 single point on a slab in our DFT code, with a search for lower electronic states, 6 runs (120 to 121 atoms): 34 to 353 s each on 16 vCPUs (AMD EPYC).", "a search for a fragment's poses with the learned potential PET-MAD (109 atoms): 85 s on 16 vCPUs (AMD EPYC).", "a search for a fragment's poses among spectators with the learned potential PET-MAD (121 atoms): 713 s on 16 vCPUs (AMD EPYC).", "r²SCAN+rVV10 single point on a slab in our DFT code, with a search for lower electronic states, 3 runs (120 to 121 atoms): 194 to 630 s each on 16 vCPUs (AMD EPYC, Intel Xeon).", "optB88-vdW single point on a slab in our DFT code, with a search for lower electronic states, 3 runs (120 to 121 atoms): 50 to 80 s each on 16 vCPUs (AMD EPYC).", "RPBE single point on a slab in our DFT code, with a search for lower electronic states, 3 runs (120 to 121 atoms): 56 to 144 s each on 16 vCPUs (AMD EPYC, Intel Xeon).", "rev-vdW-DF2 force constants of an adsorbate by finite differences in our DFT code (121 atoms): 359 s on 16 vCPUs (Intel Xeon)."]}